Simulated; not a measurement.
{"formula": "Sr6ZnIr2O12", "space_group": "C2/m", "property": "magnetic ground state among collinear orders", "method": {"name": "r²SCAN", "program": "The DFT code, and the DFT code for spin–orbit coupling, in r²SCAN's locally collinear form", "known_error": "On insulators without a U in our tests, it told rightly whether a magnet has a net moment or is an antiferromagnet in 124 of 135, missed measured ordered moments by 0.4 μB on average, and gave an order to 9 of 22 that really have none. Its competing phases and elements may have used one too. Put on one zero, their energies agreed within 0.13 meV per atom in nine of ten, but about one magnetic run in fifty ended in another state."}, "notes": ["The moments are spins alone, and a site's is that within a sphere whose radius is about 0.4 of its atom's shortest bond. That holds only a third to three quarters of a 4d or 5d ion's spin.", "A label such as O1 counts that element's sites, in the structure's order.", "The values with spin–orbit coupling rest on a further run, with no atom moved and the spins started along c. All the others leave it out.", "The magnetic orders were compared without spin–orbit coupling, which is strong on Ir, and can change which is lowest."], "caution": "Some of these results are doubtful; see the notes after them.", "structure": {"cell": {"a": 16.703, "b": 5.559, "c": 6.887, "beta": 113.81}, "sites": [["Sr", "4i", 0.1111, 0, 0.7076], ["Sr", "4i", 0.207, 0, 0.293], ["Sr", "4i", 0.452, 0, 0.7134], ["Zn", "2a", 0, 0, 0], ["Ir", "4i", 0.3319, 0, 0.0006], ["O", "4e", 0.25, 0.25, 0], ["O", "4i", 0.0551, 0, 0.3285], ["O", "4i", 0.2801, 0, 0.6794], ["O", "4i", 0.387, 0, 0.3202], ["O", "8j", 0.0873, 0.2597, 0.001]], "relaxed_in": "r²SCAN", "starting_structure": "a guess, made by putting other elements into another crystal's structure, and relaxing or resizing it with learned potentials"}, "values": {"magnetic_order": "antiferromagnetic", "kind_of_order_is_decided_in_this_method": true, "net_moment_μB_per_formula_unit": 0.0, "site_moments_μB": {"Ir": [0.78, -0.78, 0.74, -0.74], "O1": [0.25, -0.25, 0.0], "O3": [0.05, -0.05], "O4": [0.07, -0.07, 0.04, -0.04], "O5": [0.19, -0.19, 0.15, -0.15, 0.1, -0.1]}, "with_spin_orbit": {"sizes_of_spin_moments_μB": {"Ir": 0.69, "O": {"from": 0.0, "to": 0.24}}}, "without_it_on_the_same_k_points": {"sizes_of_spin_moments_μB": {"Ir": 0.77, "O": {"from": 0.0, "to": 0.27}}}, "list_of_orders_from_another_structure_or_filling": [{"order": "spins opposed in none of the Ir–Ir pairs at 3.91 Å, all at 5.62 Å and 1/5 at 6.88 Å", "energy_meV_per_magnetic_atom": -1.1}, {"order": "parallel spins", "energy_meV_per_magnetic_atom": 0}, {"order": "the ground state's order (spins opposed in 1/4 of the Ir–Ir pairs at 3.91 Å, half at 5.62 Å and 7/10 at 6.88 Å)", "energy_meV_per_magnetic_atom": 4.9}, {"order": "spins opposed in none of the Ir–Ir pairs at 3.91 Å, all at 5.62 Å and 4/5 at 6.88 Å", "energy_meV_per_magnetic_atom": 5.1}, {"order": "spins opposed in all of the Ir–Ir pairs at 3.91 Å, all at 5.62 Å and 3/5 at 6.88 Å (0.6 μB on Ir)", "energy_meV_per_magnetic_atom": 112}]}, "ground_state": {"method": "r²SCAN", "program": "The DFT code, and the DFT code for spin–orbit coupling, in r²SCAN's locally collinear form", "energy_above_hull_meV_per_atom": 4}, "notes_on_the_results": {"notes": ["By their coarse meshes of k-points, the list's energies can be several meV off.", "The runs in the list of orders had another structure, spin state or filling of the orbitals than the ground state, so their energies don't measure the coupling of its spins.", "Spins are opposed in 1/4 of the Ir–Ir pairs at 3.90 Å and in half at 5.56 Å. The pairs that O bridges at over 140° are Ir–O–Ir at 3.90 Å (180°), 1/4 opposed.", "This is the lowest state found from 14 collinear starts. The list's distances and energies, per Ir, are from rougher runs with fewer k-points, on the structure to which parallel spins first relaxed. With the two compared states relaxed and with the full k-points, this state lies 9.3 meV per Ir below parallel spins. The order that is lowest in the list has no final run to set against this one, so the pattern of the opposed spins is in doubt. The list leaves out further states, from +7.4 up.", "Parallel spins gain 6.3 meV per Ir by a distortion that changes the crystal's symmetry, to which an opposed order led, and the comparison allows for that.", "In its magnetic order, a distortion strains the crystal by up to 0.3% and shifts atoms by up to 0.04 Å, which is averaged out in the structure that is given. Before that averaging, half of Ir has 6 O at 1.90 to 2.03 Å and half has 6 O at 1.87 to 2.02 Å.", "Without a U, the gap in r²SCAN of a compound with moments on an open d shell can be several times too narrow.", "By the formula's charges, its Ir has four 5d electrons, and in an octahedron spin–orbit coupling usually leaves such an ion with no moment (J = 0). So the real crystal may well have no moments on Ir, and no order of them. In our tests K₂OsBr₆ and Ba₂YIrO₆ kept their moments even with the coupling, though both are really non-magnetic (Warzanowski et al., doi:10.1103/PhysRevB.108.125120, 2023; and Hammerath et al., arXiv:1707.06027, 2017).", "The two runs' gaps are 0.16 eV with the coupling and 0.13 eV without it. The gap with the coupling is given as it stands, so its difference from the ground state's own gap includes the change of PAW data. The spins' common axis was held where it started, and another may be lower in energy.", "With spin–orbit coupling, Ir's spin density can point many ways within each atom, and r²SCAN has no unique form for that. The run with it takes the locally collinear form, which follows the spin's direction at each point. The gap and Ir's spin can depend strongly on that choice, and on the code. The projected form, which is the DFT code's default and takes only the spin along one axis, tends to give narrower gaps, and the multicollinear form wider ones. None is known to be the most accurate.", "The integral of the spin density's size, whatever its direction, is 3.46 μB per formula unit with the coupling and 3.81 without it."]}}